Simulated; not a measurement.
{"formula": "Pa3WN7", "space_group": "C222_1", "property": "Bader charges", "method": {"name": "r²SCAN, with Bader's analysis of the density", "program": "our DFT code", "known_error": "In our tests on over 100 crystals, our DFT code's and VASP's mean charges of an element differed by 0.01 e in the median, and by about 0.3 e at most, in perchlorates, where our DFT code's match a calculation with all the electrons."}, "notes": ["Sites are numbered by element in the order of the structure's list, and are given only where an element's atoms differ by 0.05 e or more.", "A Bader charge is not an oxidation state: in a salt it's usually smaller, and in an alloy it also counts how the atoms share the space.", "Our own script averages the atoms' charges, and gives any maximum of the density on a bond between two like atoms of a non-metal or metalloid to those atoms.", "The values leave out spin–orbit coupling.", "The remaining notes are on the crystal's structure and ground state.", "Few compounds of Pa have been made, so a missing competing phase is likelier than usual.", "The gap in r²SCAN is typically 20 to 30% too narrow, by our tests."], "structure": {"cell": {"a": 7.526, "b": 10.609, "c": 7.48}, "sites": [["Pa", "4a", 0.0276, 0, 0], ["Pa", "8c", 0.2327, 0.2672, 0.7582], ["W", "4a", 0.5211, 0, 0], ["N", "4b", 0, 0.1256, 0.25], ["N", "4b", 0, 0.5677, 0.25], ["N", "4b", 0, 0.8614, 0.25], ["N", "8c", 0.1916, 0.3746, 0.0421], ["N", "8c", 0.2235, 0.3733, 0.482]], "relaxed_in": "r²SCAN", "starting_structure": "a calculated one from the Alexandria database"}, "values": {"mean_charges_e": {"Pa": 2.64, "W": 2.65, "N": -1.51}, "charges_of_unlike_sites_e": {"N1": -1.6, "N2": -1.5, "N3": -1.52, "N4": -1.45, "N5": -1.52}, "mean_basin_volumes_Å3": {"Pa": 16.1, "W": 10.2, "N": 13.0}}, "ground_state": {"method": "r²SCAN", "program": "our DFT code", "energy_above_hull_meV_per_atom": 17, "magnetic_order": "none"}, "run_times": {"this_property": ["Our DFT code, r²SCAN single point with Bader charges (22 atoms, 128 k-points): 2.4 min on 4 vCPUs (Intel Xeon)."]}}